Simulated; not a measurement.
{"formula": "MgMn2(PO4)2", "space_group": "C2/c", "property": "effective masses", "method": {"name": "r²SCAN+U without spin–orbit coupling or phonons, as the bare bands' conductivity masses, averaged over each edge's carriers at 300 K", "program": "The DFT code and BoltzTraP2 26.3.1"}, "notes": ["A carrier's mass is the harmonic mean over directions.", "The distance to the next band is the least at one k-point, among the states within 0.1 eV of the edge.", "The masses are averaged over magnetic domains.", "The moments are held in their order, which a real crystal may have lost at 300 K. Another order, even of nearly the same energy, can halve or double a heavy mass.", "Values are capped at 50 mₑ. A heavier mass is only rough, and the interpolation's noise can make it far too light.", "These masses can depend strongly on the U, and with the same U two codes differed by a quarter in one of our tests. Real carriers in such a crystal may hop as small polarons, which are left out.", "The remaining notes are on the crystal's structure and ground state.", "In our tests on oxides of divalent Mn or Ni, the gap in r²SCAN with a U was mostly too narrow, by up to 1.8 eV.", "r²SCAN+U can choose the wrong magnetic order, or give one to a crystal that really has none."], "caution": "Some of these results are doubtful; see the notes after them.", "values": {"electron_mass_mₑ": 0.52, "electron_masses_by_direction_mₑ": {"at 5° from the normal to the ab plane": 0.53, "across that direction": 0.52}, "electron_density_of_states_mass_mₑ": 0.51, "effective_density_of_conduction_states_at_300_K_per_cm3": 9.2e+18, "distance_to_the_next_conduction_band_of_its_spin_eV": 0.39, "hole_mass_mₑ": 7.8, "hole_masses_by_direction_mₑ": {"along c": 2.9, "normal to the bc plane": 36, "along b": "over 50"}, "hole_density_of_states_mass_mₑ": 7.8, "effective_density_of_valence_states_at_300_K_per_cm3": 5.4e+20, "distance_to_the_next_valence_band_of_its_spin_eV": 0.0}, "structure": {"cell": {"a": 15.958, "b": 4.908, "c": 17.162, "beta": 115.89}, "sites": [["Mg", "8f", 0.2381, 0.0783, 0.165], ["Mn", "4a", 0, 0, 0], ["Mn", "4e", 0, 0.6857, 0.25], ["Mn", "8f", 0.1328, 0.433, 0.9618], ["P", "8f", 0.1016, 0.469, 0.6331], ["P", "8f", 0.1579, 0.0517, 0.3789], ["O", "8f", 0.0123, 0.4733, 0.6466], ["O", "8f", 0.0793, 0.3486, 0.0528], ["O", "8f", 0.1082, 0.054, 0.7866], ["O", "8f", 0.1025, -0.0101, 0.9329], ["O", "8f", 0.1224, 0.1783, 0.6121], ["O", "8f", 0.187, 0.4151, 0.211], ["O", "8f", 0.1821, 0.358, 0.3817], ["O", "8f", 0.2472, 0.1245, 0.9215]], "relaxed_in": "r²SCAN+U (U = 1.7 eV on Mn)", "starting_structure": "a calculated one from the Materials Project"}, "ground_state": {"method": "r²SCAN+U", "program": "dft", "energy_above_hull_meV_per_atom": 36, "magnetic_order": "antiferromagnetic"}, "notes_on_the_results": {"notes": ["Holes: 2.91 mₑ along c, 35.9 normal to the bc plane and 68 along b, with a harmonic mean of 7.77. Their density-of-states mass, with all bands and valleys, is 7.77 mₑ. At the edge's own wavevector, the next band of its spin lies 0.16 eV lower. Among the states within 0.1 eV of the edge, that vertical distance falls to zero.", "The magnetic cell is twice as large as the crystal's primitive cell. That folds the bands, so the next band can be the same one, brought from another wavevector.", "A check of the slopes at some points suggests that the interpolation makes the holes about 10% too heavy."], "on_the_method": {"known_error": "We have no test on magnets or on bands as narrow as its holes', whose masses depend strongly on the functional and the U, and whose real carriers often hop as small polarons."}}, "run_times": {"this_property": ["r²SCAN+U single point with band energies, 12 runs (104 atoms, 50 k-points, spin-polarised): from 4.2 min (bands at 31 k-points) to 16 min (bands at 125 k-points) on 16 vCPUs, summing to 2.0 h.", "BoltzTraP2, band interpolation and Boltzmann transport (104 atoms, 20 bands, 571 irreducible k-points): 27 s on 4 vCPUs (AMD EPYC).", "Together these used 32 vCPU-hours."]}}